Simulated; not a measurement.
{"formula": "Ba10MnRu4O20", "space_group": "I4/mmm", "property": "magnetic ground state among collinear orders", "method": {"name": "r²SCAN+U (U = 1.7 eV on Mn)", "program": "dft", "known_error": "On oxides and halides with a U in our tests, it told rightly whether a magnet has a net moment or is an antiferromagnet in 158 of 184, missed measured ordered moments by 0.3 μB on average, and gave an order to 10 of 11 that really have none. Its competing phases and elements may have used any of our builds. Put on one zero, their energies agreed within 0.13 meV per atom in nine of ten, but about one magnetic run in fifty ended in another state."}, "notes": ["The moments are spins alone, and a site's is that within a sphere whose radius is about 0.4 of its atom's shortest bond. That holds only a third to three quarters of a 4d or 5d ion's spin.", "A label such as Ru1 counts that element's sites, in the structure's order.", "Moments that are too large can reverse the polarisation's sign, as they do in iron."], "caution": "Some of these results are doubtful; see the notes after them.", "values": {"magnetic_order": "ferromagnetic", "kind_of_order_is_decided_in_this_method": false, "net_moment_μB_per_formula_unit": 12.05, "magnetisation_T": 0.26, "site_moments_μB": {"Mn": 3.12, "Ru1": 1.14, "Ru2": 1.25, "O1": -0.04, "O2": -0.04, "O3": 0.07, "O4": 0.07, "O5": 0.1, "O6": 0.12, "O7": 0.18, "O8": 0.19}, "spin_polarisation_at_fermi_level_percent": -87, "list_of_orders": [{"order": "parallel spins", "energy_meV_per_magnetic_atom": 0}, {"order": "spins opposed in none of the Mn–Mn pairs at 4.00 Å, none of the Ru1–Ru1 pairs at 4.00 Å, none of the Ru2–Ru2 pairs at 4.00 Å, none of the Mn–Ru2 pairs at 7.20 Å and all of the Ru1–Ru1 pairs at 7.27 Å", "energy_meV_per_magnetic_atom": 0.2}, {"order": "Mn opposed to Ru (spins opposed in none of the Mn–Mn pairs at 4.00 Å, none of the Ru1–Ru1 pairs at 4.00 Å, none of the Ru2–Ru2 pairs at 4.00 Å, all of the Mn–Ru2 pairs at 7.20 Å and none of the Ru1–Ru1 pairs at 7.27 Å)", "energy_meV_per_magnetic_atom": 0.3}, {"order": "spins opposed in all of the Mn–Mn pairs at 4.00 Å, all of the Ru1–Ru1 pairs at 4.00 Å, all of the Ru2–Ru2 pairs at 4.00 Å, half of the Mn–Ru2 pairs at 7.20 Å and half of the Ru1–Ru1 pairs at 7.27 Å (0.8 to 1.0 μB on Ru)", "energy_meV_per_magnetic_atom": 142}]}, "structure": {"cell": {"a": 4.009, "c": 66.518}, "sites": [["Ba", "4e", 0, 0, 0.0692], ["Ba", "4e", 0, 0, 0.1283], ["Ba", "4e", 0, 0, 0.2711], ["Ba", "4e", 0, 0, 0.3293], ["Ba", "4e", 0, 0, 0.4727], ["Mn", "2a", 0, 0, 0], ["Ru", "4e", 0, 0, 0.1998], ["Ru", "4e", 0, 0, 0.4006], ["O", "4c", 0, 0.5, 0], ["O", "4e", 0, 0, 0.0298], ["O", "4e", 0, 0, 0.169], ["O", "4e", 0, 0, 0.2305], ["O", "4e", 0, 0, 0.3701], ["O", "4e", 0, 0, 0.4304], ["O", "8g", 0, 0.5, 0.0995], ["O", "8g", 0, 0.5, 0.1998]], "relaxed_in": "r²SCAN+U (U = 1.7 eV on Mn)", "starting_structure": "a guess, made by putting other elements into another crystal's structure, and relaxing or resizing it with learned potentials"}, "ground_state": {"method": "r²SCAN+U", "program": "dft", "energy_above_hull_meV_per_atom": 14}, "notes_on_the_results": {"notes": ["By their coarse meshes of k-points, the list's energies can be several meV off.", "The polarisation is averaged over about 0.1 eV, and is negative since it favours the minority spin.", "The magnetic order is undecided, since the lowest states are too close to rank with confidence. One of them has a net moment of 5.3 μB per formula unit, and the values are for another. The pairs that O bridges at over 140° are Mn–O–Mn at 4.01 Å (180°); and Ru–O–Ru at 4.01 Å (180°).", "This is the lowest state found from 20 collinear starts. The list's distances and energies, per Mn or Ru atom, are from rougher runs with fewer k-points, on the structure relaxed from parallel spins. With the two compared states relaxed and with the full k-points, the best other state, with Mn opposed to Ru, lies 0.2 meV per Mn or Ru atom higher. The list leaves out further states, from +0.5 up.", "The electrons with a U may settle in several states, and this is the lowest that a search found in this cell.", "The crystal comes out as a metal with its U, which suits insulators: a U favours moments, and an order of charges or orbitals that would open a gap can be missed.", "The ground state leaves out spin–orbit coupling, which is strong on Ru, and can change or remove the moments, and with them the order and any gap."]}}